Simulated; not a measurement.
{"formula": "MoNi2Ir", "space_group": "I-4m2", "property": "relaxed structure and formation energy", "method": {"name": "r²SCAN", "program": "dft", "known_error": "On alloys and other crystals with few anions or none in our tests, it missed measured formation enthalpies by 0.05 eV per atom and volumes by 1.5% on average. Its competing phases and elements may have used any of our builds. Put on one zero, their energies agreed within 0.13 meV per atom in nine of ten, but about one magnetic run in fifty ended in another state."}, "notes": ["A learned potential took the relaxation's first steps, and DFT finished it. No distortion of lower symmetry was looked for, except any that an order of spins or orbitals brings, so the crystal may be unstable against one.", "The values with spin–orbit coupling rest on a further run, with no atom moved. All the others leave it out.", "The hull is built from a list of measured and predicted phases of these elements, in the same method. Most of those were relaxed by a learned potential and then loosely by DFT, which in a few left the potential's cell as it was.", "In our tests the cohesive energies of 22 transition metals missed by 0.4 eV per atom on average, and a compound carries its elements' errors in proportion.", "The states at the Fermi level are averaged over about 0.1 eV.", "A label such as Ni1 counts that element's sites, in the structure's order.", "The formation energy is relative to bcc Mo, ferromagnetic fcc Ni and fcc Ir."], "values": {"formation_energy_eV_per_atom": -0.16, "energy_above_hull_meV_per_atom": 15, "cohesive_energy_eV_per_atom": 5.67, "band_gap_eV": 0.0, "states_at_fermi_level_per_eV_per_atom": 0.78, "unenhanced_sommerfeld_coefficient_mJ_per_K2_per_mol_of_atoms": 1.84, "density_g_per_cm3": 13.33, "volume_Å3_per_atom": 12.63, "magnetic_order": "none", "formation_energy_with_spin_orbit_eV_per_atom": -0.163, "band_gap_with_spin_orbit_eV": 0.0, "states_at_fermi_level_with_spin_orbit_per_eV_per_atom": 0.79, "dimensions_of_bonding": 3, "is_polar": false, "nearest_neighbours_Å": {"Mo–Ni": 2.6, "Ni–Ir": 2.6}, "neighbours": {"Mo": "8 Ni (4 at 2.60 and 4 at 2.62 Å) and 4 Ir at 2.62 Å [cuboctahedron]", "Ni1": "4 Mo at 2.60 Å, 4 Ni at 2.62 Å and 4 Ir at 2.62 Å [cuboctahedron]", "Ni2": "4 Ir at 2.60 Å, 4 Mo at 2.62 Å and 4 Ni at 2.62 Å [cuboctahedron]", "Ir": "8 Ni (4 at 2.60 and 4 at 2.62 Å) and 4 Mo at 2.62 Å [cuboctahedron]"}, "shortest_distances_of_other_pairs_Å": {"Mo–Mo": 3.67, "Ir–Ir": 3.67}, "lowest_mixture_of_other_formulas": [{"formula": "MoIr", "space_group": "Pmma", "share_of_atoms": 0.5, "formation_energy_eV_per_atom": -0.34, "structure_is_from": "the Materials Project"}, {"formula": "Ni", "share_of_atoms": 0.5}], "energy_above_that_mixture_meV_per_atom": 10}, "structure": {"cell": {"a": 3.675, "c": 7.486}, "sites": [["Mo", "2a", 0, 0, 0], ["Ni", "2b", 0, 0, 0.5], ["Ni", "2c", 0, 0.5, 0.25], ["Ir", "2d", 0, 0.5, 0.75]], "relaxed_in": "r²SCAN", "before_relaxation": {"source": "a calculated one from the Alexandria database", "space_group": "I-4m2", "cell": {"a": 3.709, "c": 7.559}, "sites": [["Mo", "2a", 0, 0, 0], ["Ni", "2b", 0, 0, 0.5], ["Ni", "2c", 0, 0.5, 0.25], ["Ir", "2d", 0, 0.5, 0.75]]}}, "notes_on_the_results": {"notes": ["The crystal lies 15 meV per atom above another structure of this formula, one from Alexandria in space group Pnma. That structure has a formation energy of −0.175 eV per atom and 12.6 Å³ per atom, and is listed with 16 atoms in its primitive cell. On its own mesh of k-points, that structure's gap is zero in r²SCAN.", "No lower state came from starting with parallel or opposed spins."]}, "run_times": {"relaxation_and_ground_state": ["The learned potential PET-OMat, first guess at the structure, which DFT may not use (4 atoms): 7 s on 4 vCPUs (Intel Xeon).", "r²SCAN single point, 17 runs: from 7 s (4 atoms, 600 k-points, light settings) to 38 s (8 atoms, 300 k-points, spin-polarised, light settings) on 4 vCPUs, summing to 4.9 min.", "r²SCAN relaxation (4 atoms, 800 k-points, 6 steps): 18 s on 4 vCPUs (Intel Xeon).", "r²SCAN relaxation (4 atoms, 3,888 k-points, 4 steps): 8 s on 16 vCPUs (AMD EPYC).", "r²SCAN single point with band energies (4 atoms, 864 k-points, bands at 336 k-points): 14 s on 4 vCPUs (AMD EPYC).", "r²SCAN single point with density of states (4 atoms, 3,456 k-points): 17 s on 4 vCPUs (AMD EPYC).", "r²SCAN+SOC single point with density of states (4 atoms, 3,456 k-points): 18 s on 16 vCPUs (AMD EPYC).", "Together these used 30 vCPU-minutes."]}}